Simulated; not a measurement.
{"formula": "CaYCuSeS2", "space_group": "Cmcm", "property": "Raman spectrum", "method": {"name": "harmonic modes at Γ, from force constants, Born charges and Raman tensors by perturbation theory in r²SCAN, with Placzek's formula for a powder's areas at 532 nm and 300 K, off resonance", "program": "The DFT code, with our own scripts for the modes, their symmetries and their areas", "known_error": "In our tests on 40 insulators, half of 110 measured Raman lines were met within 1.4%, and nine in ten within 7%; the line of largest area was the one that is measured strongest in 8 of 10 crystals (whose spectra we took from memory), and no efficiency was set against a measured one."}, "notes": ["Strongest means of largest area. Widths aren't calculated, and a narrow line may stand taller.", "Only a few kinds of bond are examined in naming a mode's motion, so it may also stretch others.", "Wavevectors q are in the reciprocal axes of the conventional cell. After ≡ comes the shortest equivalent one.", "The remaining notes are on the crystal's structure and ground state.", "r²SCAN puts Cu's and Ag's filled d levels too high, so such a compound's gap is typically 0.6 to 1.1 eV too narrow, and can close."], "caution": "Some of these results are doubtful; see the notes after them.", "values": {"lines_allowed_by_symmetry": 15, "strongest_line_cm-1": 282, "strongest_line_percent_of_area": 21, "strongest_line_efficiency_1e-9_per_cm_per_sr": 160, "total_efficiency_1e-9_per_cm_per_sr": 800, "lines": [{"frequency_cm-1": 67, "symmetry": "B1g", "area_percent_of_strongest": 71, "kinetic_energy_and_motion": "Cu 54%, Se 35%"}, {"frequency_cm-1": 77, "symmetry": "Ag", "area_percent_of_strongest": 72, "kinetic_energy_and_motion": "Cu 50%, Se 29%"}, {"frequency_cm-1": 90, "symmetry": "B3g", "area_percent_of_strongest": 62, "kinetic_energy_and_motion": "Cu 49%, S 26%, Ca 25%"}, {"frequency_cm-1": 129, "symmetry": "B3g", "area_percent_of_strongest": 2, "kinetic_energy_and_motion": "Ca 58%, Cu 32%"}, {"frequency_cm-1": 131, "symmetry": "B1g", "area_percent_of_strongest": "<1", "kinetic_energy_and_motion": "Ca 60%, Cu 29%"}, {"frequency_cm-1": 155, "symmetry": "B3g", "area_percent_of_strongest": "<1", "kinetic_energy_and_motion": "Se 91%"}, {"frequency_cm-1": 161, "symmetry": "Ag", "area_percent_of_strongest": 21, "kinetic_energy_and_motion": "Ca 59%, Cu 26%"}, {"frequency_cm-1": 168, "symmetry": "B1g", "area_percent_of_strongest": 11, "kinetic_energy_and_motion": "Se 61%, Ca 21%, Cu 17%"}, {"frequency_cm-1": 184, "symmetry": "Ag", "area_percent_of_strongest": 33, "kinetic_energy_and_motion": "Se 58%, Ca 29%"}, {"frequency_cm-1": 213, "symmetry": "B2g", "area_percent_of_strongest": 35, "kinetic_energy_and_motion": "S 100%"}, {"frequency_cm-1": 223, "symmetry": "B1g", "area_percent_of_strongest": 2, "kinetic_energy_and_motion": "S 91%"}, {"frequency_cm-1": 258, "symmetry": "B3g", "area_percent_of_strongest": 24, "kinetic_energy_and_motion": "S 78%"}, {"frequency_cm-1": 279, "symmetry": "B3g", "area_percent_of_strongest": 4, "kinetic_energy_and_motion": "S 88%; stretches Cu–S"}, {"frequency_cm-1": 280, "symmetry": "Ag", "area_percent_of_strongest": 49, "kinetic_energy_and_motion": "S 95%"}, {"frequency_cm-1": 282, "symmetry": "Ag", "area_percent_of_strongest": 100, "kinetic_energy_and_motion": "S 90%; stretches Cu–S"}], "optical_modes_by_where_symmetry_allows_them": {"Raman": "5Ag + 4B1g + B2g + 5B3g", "infrared": "6B1u + 6B2u + 4B3u", "neither Raman nor infrared": "2Au"}, "mean_electronic_permittivity": 6.32}, "structure": {"cell": {"a": 3.881, "b": 12.866, "c": 10.539}, "sites": [["Ca", "4c", 0, 0.2316, 0.25], ["Y", "4a", 0, 0, 0], ["Cu", "4c", 0, 0.5242, 0.25], ["Se", "4c", 0, 0.9058, 0.25], ["S", "8f", 0, 0.3651, 0.5788]], "relaxed_in": "r²SCAN", "starting_structure": "a calculated one from the Open Quantum Materials Database"}, "ground_state": {"method": "r²SCAN", "program": "dft", "energy_above_hull_meV_per_atom": 11, "magnetic_order": "none"}, "notes_on_the_results": {"notes": ["The line at 77 cm⁻¹ is 72% as strong as the strongest, so the calculation's error could make them change places.", "A spectrum might not resolve the strongest and the line at 280.5 cm⁻¹. As one line, they would have an efficiency of 245 × 10⁻⁹ per cm and steradian, but only vibrations that symmetry makes equal count as one line here.", "In the vibration at 282 cm⁻¹, with the largest move of an atom taken as 0.1 Å, the first-order changes of length include +0.10 Å for Cu–S (2.30 Å long), +0.05 Å for Y–S (2.73 Å long) and −0.02 Å for Ca–S (2.93 Å long).", "With a least direct gap of only 1.50 eV in r²SCAN, the Raman strengths are rough, and in our test a gap of 1.2 eV gave ZnO the wrong strongest line. They grow fast as a gap narrows, so any error in the gap shows in them, and a laser of 2.33 eV that is near the real gap, or above it, gives other strengths, by resonance.", "Its harmonic spectrum, by frozen waves, has a mode of 21i cm⁻¹ at the zone-boundary point q = (1, 0, 0) ≡ (0, 1, 0), so the crystal may distort at 0 K, and all of this is for the undistorted structure."]}, "run_times": {"this_property": ["r²SCAN DFPT Γ-point phonons, permittivity and Born charges with their ground state (12 atoms, 81 k-points, further k-points of its own for the field's response): 55 s on 16 vCPUs (AMD EPYC).", "r²SCAN DFPT Raman tensors and χ⁽²⁾ with their ground state (12 atoms, 108 k-points, 400-point k-mesh for the density and further k-points of its own for the field's response): 4.8 min on 16 vCPUs (Intel Xeon).", "Together these used 92 vCPU-minutes."]}}